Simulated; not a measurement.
{"formula": "Ti3Ir", "space_group": "Pm-3n", "property": "relaxed structure and ground state", "method": {"name": "r²SCAN+D3", "program": "dft", "in_general": "The crystal is relaxed with density functional theory in a plane-wave PAW code, using r²SCAN+D3, with spin. That is r²SCAN, a meta-GGA functional, with the D3(BJ) correction for dispersion forces. DFT starts from a learned potential's guess (PET-MAD or PET-OMat) where that lies near the starting structure, and from the starting structure too where the guess goes far. A few collinear magnetic orders are tried wherever a moment survives, and the relaxation keeps the starting symmetry unless such an order lowers it. All this is at 0 K, for perfectly ordered crystals, without zero-point energy, spin–orbit coupling or a Hubbard U. D3 adds an attraction between pairs of atoms, whose strength goes by their elements and their numbers of neighbours. It is used with Becke–Johnson damping and without its three-body term. D4 has one, but its pair terms differ too, since they depend on charges and have other fitted numbers. In the binding between layers, chains or molecules, that difference outweighed the triples in about half of 38 crystals that we compared. For some elements the pairs' strength can change abruptly with the number of neighbours, which put steps of up to 75 meV per atom in the energies of their measured crystals as we scaled the cells. Such steps turned up with Cr, Mn, Fe, Co, Ni, Ge, Mo, Tc, Ru, Pd, In, Sn, W, Re, Tl and Pb, though seldom with some of them."}, "values": {"volume_Å3_per_atom": 15.37, "density_g_per_cm3": 9.07, "formation_energy_eV_per_atom": -0.624, "band_gap_eV": 0.0, "magnetic_order": "ferrimagnetic", "net_spin_moment_μB_per_formula_unit": 0.33, "largest_atomic_spin_moment_μB": 0.33}, "structure": {"cell": {"a": 4.972}, "sites": [["Ti", "6c", 0.25, 0, 0.5], ["Ir", "2a", 0, 0, 0]], "relaxed_in": "r²SCAN+D3", "starting_structure": "a measured one from the Crystallography Open Database", "before_relaxation": {"space_group": "Pm-3n", "cell": {"a": 5.009}, "sites": [["Ti", "6c", 0.25, 0, 0.5], ["Ir", "2a", 0, 0, 0]]}}, "measured": ["Measured at an unlisted temperature: a = 5.009 Å (Eremenko et al., Soviet Powder Metallurgy and Metal Ceramics 5, 487, 1966; COD 1537950). The relaxed volume is 2.2% smaller."], "notes_on_the_results": {"notes": ["Relaxed Ti₃Ir: space group Pm-3n, 8 atoms in the primitive cell, 15.37 Å³ per atom, 9.07 g/cm³", "Neighbours: Ti has 10 Ti (2 at 2.49 and 8 at 3.05 Å) and 4 Ir at 2.78 Å. Ir has 12 Ti at 2.78 Å [icosahedron].", "Formation energy: −0.624 eV per atom, from ω-Ti (space group P6/mmm; r²SCAN+D3 puts this form 22 meV per atom lower than hcp Ti) and fcc Ir (space group Fm-3m).", "Magnetism: undecided, since the lowest states are too close to rank with confidence. One has opposed spins and no net moment, and the results here are for another, which is ferrimagnetic, with a net moment of 0.33 μB per formula unit (μ₀M = 0.063 T). Spins are parallel out to 2.49 Å, and opposed in 2/3 of the Ti–Ti pairs at 3.05 Å. The moments within atomic spheres, whose radii are about 0.4 of each atom's shortest bond and so grow with it, are Ti 0.29 and −0.33 μB. DFT often gives a metal weak moments that the real one lacks, so these may not be real.", "This is the lowest state found from ten collinear starts. On the structure relaxed from parallel spins, rougher runs with fewer k-points give the states these energies in meV per Ti, by the share of Ti–Ti pairs that are opposed: this order (none at 2.49 Å, 2/3 at 3.05 Å and none at 4.97 Å), −4.2; none at 2.49 Å, all at 3.05 Å and none at 4.97 Å (0.3 μB on only 2/3 of the Ti), −0.3; parallel, 0; 1/3 at 2.49 Å, 2/3 at 3.05 Å and 2/3 at 4.97 Å, +1.2. With the full k-points, and relaxed only where that promised a gain, this state lies 4.6 meV per Ti below parallel spins. This order promised next to none, so its structure is the one to which the parallel start relaxed. The list leaves out further states, from +3.9 up.", "Band gap (r²SCAN+D3): none, so it is a metal. The density of states at the Fermi level, averaged over about 0.1 eV, is 0.94 per eV per atom. Its spin polarisation is 1%, in favour of the minority spin."]}, "run_times": {"this_calculation": ["r²SCAN+D3 single point, 8 runs (8 atoms): from 3 s (256 k-points, light settings) to 20 s (256 k-points, spin-polarised, light settings) on 4 vCPUs (AMD EPYC), summing to 86 s.", "r²SCAN+D3 single point, 2 runs (16 atoms, 128 k-points, spin-polarised, light settings): 8 s each on 16 vCPUs (AMD EPYC).", "r²SCAN+D3 relaxation (8 atoms, 500 k-points, spin-polarised, 4 steps): 6 s on 16 vCPUs (AMD EPYC).", "r²SCAN+D3 single point (16 atoms, 128 k-points, spin-polarised, light settings): 27 s on 16 vCPUs (Intel Xeon).", "r²SCAN+D3 single point, 2 runs (8 atoms, 256 k-points, spin-polarised, light settings): 46 s each on 4 vCPUs (AMD EPYC).", "r²SCAN+D3 single point with band energies (8 atoms, 686 k-points, bands at 230 k-points, spin-polarised): 12 s on 16 vCPUs (AMD EPYC).", "s-dftd3, D3 dispersion energies at several volumes (8 atoms): 1 s on 4 vCPUs (AMD EPYC).", "Together these used 28 vCPU-minutes."]}}